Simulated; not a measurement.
{"material": "Au(001) on LiAlO₂(100) (γ-LiAlO₂ structure)", "family": "metal films on oxides and halides", "design": {"metal": "Au(001)", "substrate": "LiAlO2(100)"}, "interface": "Au(001) on LiAlO₂(100) (γ-LiAlO₂ structure)", "metal_structure": "fcc", "model": "A clean film on a clean face, at 0 K. It is strained to a common cell with at least six of its atoms to a layer, and never to a smaller one or a multiple of that, even where the two lattices match, so it usually meets the face at many different sites. The work of adhesion is the work to part them, or twice the metal's surface energy if that is less. The contact angle follows from it by the Young–Dupré equation.", "method": "r²SCAN+rVV10 with PAW, in the DFT code. The learned potential PET-MAD searched for the face's reconstruction and the film's placing, and DFT relaxed the lowest that it found, with the ceramic's lower half held and the film's outer layers rigid. There is no dipole correction. The search had left different reconstructions on the slab's top and its underside, and the film was laid on each. The first is the top's, and the second is the underside's, copied to the top. The work is counted from the more stable interface, which is the first, to the lower of the two bare slabs and of the two free films. The structures, the distances and the work before the sides relax are that interface's. The ceramic's surface energy is that of a slab with the lower of those two reconstructions on both sides, by r²SCAN+rVV10, with its own PAW datasets and a smooth cutoff centred on 540 eV. Each material's crystal, the ceramic's surface energy and the metal's were calculated once beforehand, and aren't among this design's timed runs. The crystals are from the DFT code, and a surface energy whose method isn't given above is from the DFT code.", "check_against_measurements": {"summary": "The work of adhesion was compared with published wetting, mostly read at second hand (Harding 1970, Ogino 1973, Li 1992, Gladkikh 2015, and others). Nearly all is of liquid drops, whose works were divided by 0.78, the median ratio of the liquids' measured tensions to the calculated surface energies. On 46 pairs, changes were 0.73 J/m² off, against 0.84 for predicting none, but changes of substrate alone were no better than predicting none, and Fe, Co and Ni on silica came out about 1 J/m² too low. So the least change is supported only for a change of metal. A single contact angle, fitted to all pairs, does better, at 0.60. Pairs that reacted in the laboratory were left out, though some are allowed here, such as Ti on MgO. The angle was not scored, and the height and the barrier are unchecked. Three pairs that were found later, on Y₂O₃ and BaTiO₃, were missed by 0.4 to 0.6 J/m², and leave those figures nearly as they are. Only 16 of the listed crystals were compared, so the rest are unchecked, as are films of Sb, Bi and compounds.", "properties": {"work of adhesion": {"bar": "missed, with an error in a change of 0.73 J/m² where at most 0.45 was allowed, and 73% of signs right where 80% were needed", "least_change_taken_as_resolved": "0.8 J/m²"}}, "failed": {"a work of adhesion's change between two substrates": "an error in a change of 0.68 J/m², against a bar of 0.45 and 0.60 for predicting no change"}}, "caution": "Some of these results are doubtful; see the notes after them.", "work_of_adhesion_J_per_m2": 0.56, "work_to_part_J_per_m2": 0.56, "work_to_part_before_sides_relax_J_per_m2": 0.58, "work_to_part_by_PET_MAD_J_per_m2": 0.21, "given_back_as_sides_relax_J_per_m2": null, "contact_angle_degrees": 127, "metal_surface_energy_J_per_m2": 1.39, "ceramic_surface_energy_mean_of_both_faces_J_per_m2": 1.15, "first_layer_above_highest_ceramic_atom_angstrom": 2.62, "first_layer_to_nearest_ceramic_atom": {"Au–O": {"least_angstrom": 2.81, "mean_angstrom": 3.22, "film_atoms": 12, "film_atoms_near_the_least": 5, "near_means_within_angstrom": 0.35}, "Au–Al": {"least_angstrom": 3.32, "mean_angstrom": 3.75, "film_atoms": 12, "film_atoms_near_the_least": 7, "near_means_within_angstrom": 0.35}, "Au–Li": {"least_angstrom": 2.79, "mean_angstrom": 3.19, "film_atoms": 12, "film_atoms_near_the_least": 8, "near_means_within_angstrom": 0.35}}, "in_the_top_angstrom_of_a_cell_of_the_bare_face": "2 Li, 4 O and 2 Al, for the reconstruction under the film", "area_angstrom2": 96.2, "film_principal_strains": [0.0201, -0.0655], "angle_as_laid_between_film_shortest_in_plane_bond_and_face_shortest_repeat_degrees": 22.0, "k_mesh": [4, 2, 1], "electron_barrier_with_HSE06_edges_eV": 3.19, "ceramic_HSE06_gap_on_its_mesh_eV": 6.6, "barrier_range_over_the_middle_atoms_eV": 1.39, "barrier_definition": "The bulk's HSE06 conduction edge, lined up on the electrostatic potential at the slab's middle atoms, less the slab's r²SCAN+rVV10 Fermi level. The range is the span of those atoms' line-ups. That span is between single sites of a thin, relaxed slab, and isn't the mean's error. In 173 test designs the innermost atoms alone moved the mean by at most about 0.25 eV.", "crystals": ["LiAlO₂ is indexed in P41212, with a = 5.143 Å, c = 6.233 Å, as DFT relaxed it. It started from the Crystallography Open Database's entry 4002659, which PET-MAD relaxed first."], "structure_relaxed_by_PET_MAD": {"cell_angstrom": [[0.0, 6.233, 0.0], [-15.428, 0.0, 0.0], [0.0, 0.0, 28.382]], "elements": ["O", "O", "O", "Al", "Al", "Al", "Li", "Li", "Li", "O", "O", "O", "O", "O", "O", "Li", "Li", "Li", "Al", "Al", "Al", "O", "O", "O", "O", "O", "O", "Al", "Al", "Al", "Li", "Li", "Li", "O", "O", "O", "O", "O", "O", "Li", "Li", "Li", "Al", "Al", "Al", "O", "O", "O", "O", "O", "O", "Al", "Al", "Al", "Li", "Li", "Li", "O", "O", "O", "O", "O", "O", "Li", "Li", "Li", "Al", "Al", "Al", "O", "O", "O", "O", "O", "O", "Al", "Al", "Al", "Li", "Li", "Li", "O", "O", "O", "O", "O", "O", "Li", "Li", "Li", "Al", "Al", "Al", "O", "O", "O", "Au", "Au", "Au", "Au", "Au", "Au", "Au", "Au", "Au", "Au", "Au", "Au", "Au", "Au", "Au", "Au", "Au", "Au", "Au", "Au", "Au", "Au", "Au", "Au", "Au", "Au", "Au", "Au", "Au", "Au", "Au", "Au", "Au", "Au", "Au", "Au", "Au", "Au", "Au", "Au", "Au", "Au", "Au", "Au", "Au", "Au", "Au", "Au"], "positions_angstrom": [[-6.729, 4.711, 5.5], [-1.586, 4.711, 5.5], [-11.872, 4.711, 5.5], [-8.494, 1.472, 5.856], [-3.351, 1.472, 5.856], [-13.637, 1.472, 5.856], [-8.514, 4.626, 5.553], [-3.371, 4.626, 5.553], [-13.657, 4.626, 5.553], [-6.823, 1.396, 5.662], [-1.681, 1.396, 5.662], [-11.966, 1.396, 5.662], [-9.425, 0.061, 5.994], [-4.282, 0.061, 5.994], [-14.568, 0.061, 5.994], [-6.071, 3.12, 5.992], [-0.928, 3.12, 5.992], [-11.214, 3.12, 5.992], [-6.055, 6.111, 6.153], [-0.912, 6.111, 6.153], [-11.198, 6.111, 6.153], [-9.229, 2.955, 6.252], [-4.086, 2.955, 6.252], [-14.372, 2.955, 6.252], [-6.168, 6.112, 7.959], [-1.026, 6.112, 7.959], [-11.311, 6.112, 7.959], [-9.43, 3.137, 8.02], [-4.287, 3.137, 8.02], [-14.573, 3.137, 8.02], [-9.396, 6.19, 8.099], [-4.254, 6.19, 8.099], [-14.539, 6.19, 8.099], [-6.012, 3.225, 8.186], [-0.87, 3.225, 8.186], [-11.155, 3.225, 8.186], [-8.567, 4.545, 8.563], [-3.424, 4.545, 8.563], [-13.71, 4.545, 8.563], [-6.755, 1.558, 8.671], [-1.612, 1.558, 8.671], [-11.898, 1.558, 8.671], [-6.813, 4.675, 8.729], [-1.671, 4.675, 8.729], [-11.956, 4.675, 8.729], [-8.781, 1.688, 8.777], [-3.638, 1.688, 8.777], [-13.924, 1.688, 8.777], [-6.648, 4.838, 10.491], [-1.507, 4.832, 10.494], [-11.803, 4.826, 10.493], [-8.6, 1.611, 10.545], [-3.45, 1.618, 10.544], [-13.742, 1.608, 10.546], [-8.63, 4.662, 10.632], [-3.485, 4.673, 10.63], [-13.778, 4.655, 10.632], [-6.857, 1.449, 10.681], [-1.71, 1.44, 10.681], [-12.002, 1.437, 10.678], [-9.399, 0.146, 11.206], [-4.25, 0.163, 11.226], [-14.536, 0.148, 11.229], [-6.133, 3.151, 11.368], [-1.006, 3.138, 11.384], [-11.278, 3.129, 11.366], [-6.075, 6.263, 11.308], [-0.931, 6.254, 11.311], [-11.217, 6.25, 11.299], [-9.252, 3.031, 11.288], [-4.071, 3.041, 11.308], [-14.381, 3.022, 11.315], [-6.001, 6.226, 13.073], [-0.859, 6.206, 13.077], [-11.143, 6.192, 13.062], [-9.392, 3.104, 13.094], [-4.254, 3.136, 13.11], [-14.543, 3.102, 13.119], [-11.934, 1.558, 13.789], [-6.803, 1.619, 13.746], [-1.674, 1.579, 13.804], [-5.965, 3.152, 13.282], [-0.829, 3.109, 13.318], [-11.103, 3.094, 13.314], [-8.67, 4.69, 13.482], [-3.525, 4.719, 13.516], [-13.824, 4.688, 13.522], [-6.823, 4.658, 13.78], [-1.666, 4.636, 13.806], [-11.96, 4.616, 13.764], [-9.369, 6.244, 13.145], [-4.232, 6.266, 13.159], [-14.514, 6.244, 13.162], [-8.669, 1.542, 13.584], [-3.558, 1.567, 13.649], [-13.822, 1.539, 13.644], [-13.262, 7.704, 16.482], [-11.944, 5.139, 16.538], [-10.684, 8.76, 16.471], [-15.821, 6.637, 16.493], [-14.508, 10.318, 16.482], [-19.644, 8.169, 16.453], [-18.37, 5.572, 16.496], [-17.062, 9.233, 16.495], [-22.218, 7.125, 16.536], [-20.935, 4.532, 16.495], [-24.809, 6.155, 16.494], [-23.516, 9.756, 16.522], [-12.597, 9.512, 18.648], [-11.304, 6.941, 18.656], [-10.02, 4.317, 18.653], [-15.158, 8.473, 18.645], [-13.878, 5.884, 18.662], [-19.008, 9.994, 18.639], [-17.726, 7.417, 18.649], [-16.443, 4.823, 18.662], [-21.573, 8.966, 18.653], [-20.284, 6.368, 18.65], [-24.158, 7.95, 18.653], [-22.87, 5.334, 18.674], [-13.226, 7.685, 20.832], [-11.94, 5.088, 20.832], [-10.654, 8.723, 20.832], [-15.797, 6.646, 20.832], [-14.511, 10.282, 20.832], [-19.654, 8.204, 20.832], [-18.368, 5.607, 20.832], [-17.082, 9.243, 20.832], [-22.225, 7.165, 20.832], [-20.94, 4.568, 20.832], [-24.797, 6.126, 20.832], [-23.511, 9.762, 20.832], [-12.583, 9.503, 22.882], [-11.297, 6.906, 22.882], [-10.011, 4.308, 22.882], [-15.154, 8.464, 22.882], [-13.868, 5.867, 22.882], [-19.011, 10.022, 22.882], [-17.725, 7.425, 22.882], [-16.44, 4.828, 22.882], [-21.582, 8.983, 22.882], [-20.297, 6.386, 22.882], [-24.154, 7.944, 22.882], [-22.868, 5.347, 22.882]]}, "structure_relaxed_by_DFT": {"cell_angstrom": [[0.0, 6.233, 0.0], [-15.428, 0.0, 0.0], [0.0, 0.0, 28.382]], "elements": ["O", "O", "O", "Al", "Al", "Al", "Li", "Li", "Li", "O", "O", "O", "O", "O", "O", "Li", "Li", "Li", "Al", "Al", "Al", "O", "O", "O", "O", "O", "O", "Al", "Al", "Al", "Li", "Li", "Li", "O", "O", "O", "O", "O", "O", "Li", "Li", "Li", "Al", "Al", "Al", "O", "O", "O", "O", "O", "O", "Al", "Al", "Al", "Li", "Li", "Li", "O", "O", "O", "O", "O", "O", "Li", "Li", "Li", "Al", "Al", "Al", "O", "O", "O", "O", "O", "O", "Al", "Al", "Al", "Li", "Li", "Li", "O", "O", "O", "O", "O", "O", "Li", "Li", "Li", "Al", "Al", "Al", "O", "O", "O", "Au", "Au", "Au", "Au", "Au", "Au", "Au", "Au", "Au", "Au", "Au", "Au", "Au", "Au", "Au", "Au", "Au", "Au", "Au", "Au", "Au", "Au", "Au", "Au", "Au", "Au", "Au", "Au", "Au", "Au", "Au", "Au", "Au", "Au", "Au", "Au", "Au", "Au", "Au", "Au", "Au", "Au", "Au", "Au", "Au", "Au", "Au", "Au"], "positions_angstrom": [[-6.729, 4.711, 5.5], [-1.586, 4.711, 5.5], [-11.872, 4.711, 5.5], [-8.494, 1.472, 5.856], [-3.351, 1.472, 5.856], [-13.637, 1.472, 5.856], [-8.514, 4.626, 5.553], [-3.371, 4.626, 5.553], [-13.657, 4.626, 5.553], [-6.823, 1.396, 5.662], [-1.681, 1.396, 5.662], [-11.966, 1.396, 5.662], [-9.425, 0.061, 5.994], [-4.282, 0.061, 5.994], [-14.568, 0.061, 5.994], [-6.071, 3.12, 5.992], [-0.928, 3.12, 5.992], [-11.214, 3.12, 5.992], [-6.055, 6.111, 6.153], [-0.912, 6.111, 6.153], [-11.198, 6.111, 6.153], [-9.229, 2.955, 6.252], [-4.086, 2.955, 6.252], [-14.372, 2.955, 6.252], [-6.168, 6.112, 7.959], [-1.026, 6.112, 7.959], [-11.311, 6.112, 7.959], [-9.43, 3.137, 8.02], [-4.287, 3.137, 8.02], [-14.573, 3.137, 8.02], [-9.396, 6.19, 8.099], [-4.254, 6.19, 8.099], [-14.539, 6.19, 8.099], [-6.012, 3.225, 8.186], [-0.87, 3.225, 8.186], [-11.155, 3.225, 8.186], [-8.567, 4.545, 8.563], [-3.424, 4.545, 8.563], [-13.71, 4.545, 8.563], [-6.755, 1.558, 8.671], [-1.612, 1.558, 8.671], [-11.898, 1.558, 8.671], [-6.813, 4.675, 8.729], [-1.671, 4.675, 8.729], [-11.956, 4.675, 8.729], [-8.781, 1.688, 8.777], [-3.638, 1.688, 8.777], [-13.924, 1.688, 8.777], [-6.651, 4.84, 10.496], [-1.509, 4.831, 10.499], [-11.806, 4.823, 10.498], [-8.602, 1.615, 10.542], [-3.453, 1.622, 10.543], [-13.746, 1.608, 10.545], [-8.638, 4.66, 10.614], [-3.495, 4.672, 10.62], [-13.788, 4.648, 10.621], [-6.859, 1.452, 10.685], [-1.713, 1.441, 10.69], [-12.006, 1.438, 10.684], [-9.397, 0.149, 11.215], [-4.249, 0.169, 11.241], [-14.533, 0.147, 11.246], [-6.136, 3.154, 11.369], [-1.009, 3.14, 11.391], [-11.28, 3.131, 11.368], [-6.079, 6.265, 11.31], [-0.934, 6.253, 11.316], [-11.22, 6.249, 11.299], [-9.248, 3.032, 11.299], [-4.07, 3.039, 11.321], [-14.381, 3.014, 11.335], [-6.01, 6.231, 13.077], [-0.864, 6.205, 13.084], [-11.148, 6.19, 13.064], [-9.388, 3.106, 13.105], [-4.253, 3.145, 13.121], [-14.544, 3.096, 13.138], [-11.936, 1.551, 13.784], [-6.809, 1.624, 13.758], [-1.676, 1.569, 13.824], [-5.965, 3.161, 13.294], [-0.831, 3.108, 13.341], [-11.1, 3.092, 13.326], [-8.682, 4.692, 13.512], [-3.534, 4.728, 13.538], [-13.834, 4.681, 13.553], [-6.831, 4.669, 13.8], [-1.67, 4.646, 13.831], [-11.958, 4.617, 13.771], [-9.371, 6.246, 13.147], [-4.241, 6.274, 13.169], [-14.518, 6.238, 13.176], [-8.679, 1.543, 13.603], [-3.571, 1.575, 13.679], [-13.829, 1.533, 13.674], [-13.275, 7.707, 16.43], [-11.935, 5.14, 16.516], [-10.693, 8.757, 16.404], [-15.837, 6.639, 16.457], [-14.503, 10.339, 16.434], [-19.629, 8.169, 16.409], [-18.379, 5.558, 16.452], [-17.047, 9.242, 16.438], [-22.207, 7.128, 16.507], [-20.947, 4.528, 16.459], [-24.798, 6.151, 16.462], [-23.524, 9.752, 16.475], [-12.605, 9.511, 18.57], [-11.305, 6.95, 18.58], [-10.025, 4.308, 18.583], [-15.161, 8.475, 18.569], [-13.879, 5.889, 18.594], [-19.007, 9.989, 18.567], [-17.728, 7.419, 18.572], [-16.444, 4.822, 18.591], [-21.571, 8.963, 18.586], [-20.284, 6.364, 18.581], [-24.159, 7.952, 18.583], [-22.875, 5.329, 18.604], [-13.227, 7.683, 20.717], [-11.942, 5.086, 20.717], [-10.656, 8.722, 20.717], [-15.799, 6.644, 20.717], [-14.513, 10.28, 20.717], [-19.656, 8.203, 20.717], [-18.37, 5.606, 20.717], [-17.084, 9.242, 20.717], [-22.227, 7.164, 20.717], [-20.941, 4.567, 20.717], [-24.798, 6.125, 20.717], [-23.513, 9.761, 20.717], [-12.584, 9.501, 22.767], [-11.299, 6.904, 22.767], [-10.013, 4.307, 22.767], [-15.156, 8.462, 22.767], [-13.87, 5.865, 22.767], [-19.013, 10.021, 22.767], [-17.727, 7.424, 22.767], [-16.441, 4.827, 22.767], [-21.584, 8.982, 22.767], [-20.298, 6.385, 22.767], [-24.155, 7.943, 22.767], [-22.87, 5.346, 22.767]]}, "notes_on_the_results": {"warnings": ["The interface on the other reconstruction lies within 0.1 J/m² of this one, which is too near to tell which would form. It has a height of 2.25 Å. It has a barrier of 3.58 eV.", "The face's reconstructions come from short searches, so the film or the bare face may prefer yet another."], "why_null": "given_back_as_sides_relax_J_per_m2 wasn't calculated for the slabs that give the work to part."}, "run_times": ["search of a film's placings with PET-MAD (144 atoms): 77 s on 16 vCPUs (AMD EPYC).", "r²SCAN+rVV10 relaxation of a slab, 5 runs (48 to 144 atoms): 76 to 245 s each on 16 vCPUs (AMD EPYC, Intel Xeon).", "r²SCAN+rVV10 single point of a bare slab, 2 runs (96 atoms): 27 to 42 s each on 16 vCPUs (Intel Xeon).", "r²SCAN+rVV10 single point of a bare film in the DFT code, 2 runs (48 atoms): 56 to 91 s each on 16 vCPUs (Intel Xeon).", "r²SCAN+rVV10 single point of a joined cell, 2 runs (144 atoms): 130 to 223 s each on 16 vCPUs (Intel Xeon).", "r²SCAN+rVV10 single point of a crystal (16 atoms): 6 s on 16 vCPUs (Intel Xeon).", "HSE06 single point of a crystal (16 atoms): 14 s on 16 vCPUs (Intel Xeon).", "search of a film's placings with PET-MAD (144 atoms): 113 s on 16 vCPUs (AMD EPYC).", "r²SCAN+rVV10 relaxation of a joined cell (144 atoms): 260 s on 16 vCPUs (Intel Xeon).", "r²SCAN+rVV10 relaxation of a bare slab, 2 runs (96 atoms): 179 to 301 s each on 16 vCPUs (Intel Xeon).", "r²SCAN+rVV10 relaxation of a bare film in the DFT code, 2 runs (48 atoms): 130 to 487 s each on 16 vCPUs (Intel Xeon)."]}